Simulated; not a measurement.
{"series": "The ions of HfMe₄₋ₙClₙ, in the gas", "what_changes": "the number of Me ligands that Cl replaces, n", "about": "These values are gathered from the members' own records, and the series may have further members that aren't given here. A pair of members is compared in the methods that have both. The methods disagree on it if two put it in opposite orders, each by more than any stated margin, and it's otherwise too close to tell if one is within that margin. Signs are counted likewise. A percentage is null where the mean size is within the margin. Agreement between methods doesn't show that they're right.", "quantities": [{"quantity": "the vertical ionisation energy, in eV", "methods_and_checks": ["Single points in PySCF, in a triple-zeta basis with diffuse functions (quadruple zeta for CCSD(T)), on ωB97X-D3(BJ) structures, with a shared spin–orbit shift and, unless the value is vertical, zero-point energy. A member may never have been made. The check that follows covers only the members that are marked as within it. On 24 measured vertical ionisation energies of transition metals' compounds (d⁰ and d¹⁰ halides and oxides, metallocenes and two carbonyls), ωB97M-V is off by a mean of 0.22 eV (2.3%), which passes the limit of 5% that was set beforehand, as do its trends."], "members": [{"member": "HfMe4", "ωB97M-V": 9.54, "PBE0-D3(BJ)": 9.2, "r²SCAN-D4": 8.85, "B2GP-PLYP-D3(BJ)": 9.37, "CCSD(T)": 9.55}, {"member": "HfMeCl3", "ωB97M-V": 10.79, "PBE0-D3(BJ)": 10.6, "r²SCAN-D4": 10.44, "B2GP-PLYP-D3(BJ)": 10.66, "CCSD(T)": 10.72}, {"member": "HfCl4", "ωB97M-V": 11.99, "PBE0-D3(BJ)": 11.47, "r²SCAN-D4": 11.15, "B2GP-PLYP-D3(BJ)": 11.83, "CCSD(T)": 12.06}], "agreement": {"margin": 0.05, "all methods": {"on_each_member's_sign": {"agree": 3, "disagree": 0}, "on_each_pair's_order": {"agree": 3, "disagree": 0}}, "PBE0-D3(BJ) against ωB97M-V": {"on_each_member's_sign": {"agree": 3, "disagree": 0}, "on_each_pair's_order": {"agree": 3, "disagree": 0}, "mean_difference": -0.35, "mean_absolute_difference_as_percent_of_the_mean_size": 3.2, "mean_absolute_difference_in_changes_between_members_as_percent_of_their_mean_size": 13.5}, "r²SCAN-D4 against ωB97M-V": {"on_each_member's_sign": {"agree": 3, "disagree": 0}, "on_each_pair's_order": {"agree": 3, "disagree": 0}, "mean_difference": -0.627, "mean_absolute_difference_as_percent_of_the_mean_size": 5.8, "mean_absolute_difference_in_changes_between_members_as_percent_of_their_mean_size": 20.0}, "B2GP-PLYP-D3(BJ) against ωB97M-V": {"on_each_member's_sign": {"agree": 3, "disagree": 0}, "on_each_pair's_order": {"agree": 3, "disagree": 0}, "mean_difference": -0.153, "mean_absolute_difference_as_percent_of_the_mean_size": 1.4, "mean_absolute_difference_in_changes_between_members_as_percent_of_their_mean_size": 1.6}, "CCSD(T) against ωB97M-V": {"on_each_member's_sign": {"agree": 3, "disagree": 0}, "on_each_pair's_order": {"agree": 3, "disagree": 0}, "mean_difference": 0.00333, "mean_absolute_difference_as_percent_of_the_mean_size": 0.5, "mean_absolute_difference_in_changes_between_members_as_percent_of_their_mean_size": 5.7}}}, {"quantity": "the adiabatic ionisation energy, in eV", "methods_and_checks": ["Single points in PySCF, in a triple-zeta basis with diffuse functions (quadruple zeta for CCSD(T)), on ωB97X-D3(BJ) structures, with a shared spin–orbit shift and, unless the value is vertical, zero-point energy. A member may never have been made. Each ion has the lowest form that any start reached. Other isomers weren't searched for, and may lie lower. The check that follows covers only the members that are marked as within it. On 23 measured adiabatic ionisation energies of transition metals' compounds (small oxides, carbonyls, Cp compounds and three monofluorides), ωB97M-V is off by a mean of 0.22 eV (2.9%), which passes the limit of 5% that was set beforehand, as do its trends."], "members": [{"member": "HfMe4", "ωB97M-V": 8.79, "PBE0-D3(BJ)": 8.59, "r²SCAN-D4": 8.46, "B2GP-PLYP-D3(BJ)": 8.68, "CCSD(T)": 8.79}, {"member": "HfMeCl3", "ωB97M-V": 9.82, "PBE0-D3(BJ)": 9.69, "r²SCAN-D4": 9.6, "B2GP-PLYP-D3(BJ)": 9.72, "CCSD(T)": 9.78}, {"member": "HfCl4", "ωB97M-V": 11.42, "PBE0-D3(BJ)": 11.23, "r²SCAN-D4": 11.2, "B2GP-PLYP-D3(BJ)": 11.41, "CCSD(T)": 11.51}], "agreement": {"margin": 0.05, "all methods": {"on_each_member's_sign": {"agree": 3, "disagree": 0}, "on_each_pair's_order": {"agree": 3, "disagree": 0}}, "PBE0-D3(BJ) against ωB97M-V": {"on_each_member's_sign": {"agree": 3, "disagree": 0}, "on_each_pair's_order": {"agree": 3, "disagree": 0}, "mean_difference": -0.173, "mean_absolute_difference_as_percent_of_the_mean_size": 1.7, "mean_absolute_difference_in_changes_between_members_as_percent_of_their_mean_size": 2.7}, "r²SCAN-D4 against ωB97M-V": {"on_each_member's_sign": {"agree": 3, "disagree": 0}, "on_each_pair's_order": {"agree": 3, "disagree": 0}, "mean_difference": -0.257, "mean_absolute_difference_as_percent_of_the_mean_size": 2.6, "mean_absolute_difference_in_changes_between_members_as_percent_of_their_mean_size": 4.2}, "B2GP-PLYP-D3(BJ) against ωB97M-V": {"on_each_member's_sign": {"agree": 3, "disagree": 0}, "on_each_pair's_order": {"agree": 3, "disagree": 0}, "mean_difference": -0.0733, "mean_absolute_difference_as_percent_of_the_mean_size": 0.7, "mean_absolute_difference_in_changes_between_members_as_percent_of_their_mean_size": 3.8}, "CCSD(T) against ωB97M-V": {"on_each_member's_sign": {"agree": 3, "disagree": 0}, "on_each_pair's_order": {"agree": 3, "disagree": 0}, "mean_difference": 0.0167, "mean_absolute_difference_as_percent_of_the_mean_size": 0.4, "mean_absolute_difference_in_changes_between_members_as_percent_of_their_mean_size": 4.9}}}, {"quantity": "the adiabatic electron affinity, in eV", "methods_and_checks": ["Single points in PySCF, in a triple-zeta basis with diffuse functions (quadruple zeta for CCSD(T)), on ωB97X-D3(BJ) structures, with a shared spin–orbit shift and, unless the value is vertical, zero-point energy. A member may never have been made. Each ion has the lowest form that any start reached. Other isomers weren't searched for, and may lie lower. The check that follows covers only the members that are marked as within it. On 36 measured adiabatic electron affinities of transition metals' compounds (mostly oxides and carbonyls, with only two halides), ωB97M-V is off by a mean of 0.20 eV (9.8%), which passes the limit of 12% that was set beforehand, as do its trends."], "members": [{"member": "HfMe4", "note": "In ωB97M-V the anion lies above the neutral and a free electron, so it's at best metastable.", "ωB97M-V": -0.31, "PBE0-D3(BJ)": -0.3, "r²SCAN-D4": -0.28, "B2GP-PLYP-D3(BJ)": -0.31, "CCSD(T)": -0.19}, {"member": "HfMeCl3", "ωB97M-V": 0.79, "PBE0-D3(BJ)": 0.75, "r²SCAN-D4": 0.76, "B2GP-PLYP-D3(BJ)": 0.71, "CCSD(T)": 0.78}, {"member": "HfCl4", "ωB97M-V": 1.18, "PBE0-D3(BJ)": 1.12, "r²SCAN-D4": 1.12, "B2GP-PLYP-D3(BJ)": 1.07, "CCSD(T)": 1.14}], "agreement": {"margin": 0.05, "all methods": {"on_each_member's_sign": {"agree": 3, "disagree": 0}, "on_each_pair's_order": {"agree": 3, "disagree": 0}}, "PBE0-D3(BJ) against ωB97M-V": {"on_each_member's_sign": {"agree": 3, "disagree": 0}, "on_each_pair's_order": {"agree": 3, "disagree": 0}, "mean_difference": -0.03, "mean_absolute_difference_as_percent_of_the_mean_size": 4.8, "mean_absolute_difference_in_changes_between_members_as_percent_of_their_mean_size": 4.7}, "r²SCAN-D4 against ωB97M-V": {"on_each_member's_sign": {"agree": 3, "disagree": 0}, "on_each_pair's_order": {"agree": 3, "disagree": 0}, "mean_difference": -0.02, "mean_absolute_difference_as_percent_of_the_mean_size": 5.3, "mean_absolute_difference_in_changes_between_members_as_percent_of_their_mean_size": 6.0}, "B2GP-PLYP-D3(BJ) against ωB97M-V": {"on_each_member's_sign": {"agree": 3, "disagree": 0}, "on_each_pair's_order": {"agree": 3, "disagree": 0}, "mean_difference": -0.0633, "mean_absolute_difference_as_percent_of_the_mean_size": 8.3, "mean_absolute_difference_in_changes_between_members_as_percent_of_their_mean_size": 7.4}, "CCSD(T) against ωB97M-V": {"on_each_member's_sign": {"agree": 3, "disagree": 0}, "on_each_pair's_order": {"agree": 3, "disagree": 0}, "mean_difference": 0.0233, "mean_absolute_difference_as_percent_of_the_mean_size": 7.5, "mean_absolute_difference_in_changes_between_members_as_percent_of_their_mean_size": 10.7}}}, {"quantity": "the peak of the total cross section for ionisation by electrons, in Å²", "methods_and_checks": ["The binary-encounter-Bethe (BEB) model, on PySCF's Hartree–Fock orbitals with its threshold moved to DFT's ionisation energy, or on G₀W₀'s levels from ωB97X-D3(BJ). Both have core potentials beyond Ne. On 1 measured peak cross section of a transition metal's compound, BEB on Hartree–Fock's levels is off by 0.30 Å² (2.0%), but that is too few to judge."], "members": [{"member": "HfMe4", "BEB on Hartree–Fock's levels": 17.4, "BEB on G₀W₀'s levels": 18.8}, {"member": "HfMeCl3", "BEB on Hartree–Fock's levels": 15.4, "BEB on G₀W₀'s levels": 17.4}, {"member": "HfCl4", "BEB on Hartree–Fock's levels": 15.4, "BEB on G₀W₀'s levels": 17.0}], "agreement": {"BEB on G₀W₀'s levels against BEB on Hartree–Fock's levels": {"on_each_member's_sign": {"agree": 3, "disagree": 0}, "on_each_pair's_order": {"agree": 2, "disagree": 0, "too_close_to_tell": 1}, "mean_difference": 1.67, "mean_absolute_difference_as_percent_of_the_mean_size": 10.4, "mean_absolute_difference_in_changes_between_members_as_percent_of_their_mean_size": 30.0}}}, {"quantity": "the mean static electronic polarisability, in Å³", "methods_and_checks": ["ωB97M-V without its VV10 term, in PySCF, with all electrons in x2c-TZVPPall and diffuse functions. The polarisability is the electronic part alone, from the dipole in small static fields. The check that follows covers only the members that are marked as within it. On 16 measured polarisabilities (of hydrides, halides, three metallocenes and OsO4), ωB97M-V is off by a mean of 0.31 Å³ (3.6%), which passes the limit of 6% that was set beforehand, as do its trends."], "members": [{"member": "HfMe4", "ωB97M-V": 14.5}, {"member": "HfMeCl3", "ωB97M-V": 14.0}, {"member": "HfCl4", "ωB97M-V": 13.9}]}]}